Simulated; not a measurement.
{"formula": "Pb2MgWO6", "space_group": "Pnma", "property": "electronic permittivity and Born charges", "method": {"name": "HSE06 perturbation theory, with the ions held, on the structure from r²SCAN", "program": "dft", "known_error": "In our tests of HSE06 on 19 crystals without moments, the electronic permittivity was typically 2% from the measured one, and at worst 35% too low."}, "notes": ["The indices and the reflectance, at normal incidence, hold well below the gap and above the vibrations, and the polarisability is by Clausius and Mossotti's relation. A single permittivity is a mean over directions, and the single index and the reflectance follow from the mean electronic permittivity. The principal indices are listed lowest first, and the birefringence is their spread.", "Tensors have x along a and y in the plane of a and b, and a Born tensor is that of the atom at its site's listed position, with a row for each direction of the field. An element's sites are numbered in the structure's order.", "The structure's stability wasn't tested in HSE06.", "The values leave out spin–orbit coupling.", "The remaining notes are on the crystal's structure and ground state.", "The gap in r²SCAN is typically 20 to 30% too narrow, by our tests."], "caution": "Some of these results are doubtful; see the notes after them.", "values": {"electronic_permittivity": 5.12, "refractive_index": 2.26, "principal_refractive_indices": [2.22, 2.263, 2.305], "birefringence": 0.085, "reflectance_below_the_gap": 0.15, "electronic_polarisability_Å3_per_formula_unit": 18.0, "electronic_permittivity_tensor": [[4.93, 0, 0], [0, 5.31, 0], [0, 0, 5.12]], "born_charges_e": [{"site": "Pb", "mean": 3.46, "tensor": [[3.17, 0, 0.15], [-0.31, 3.83, -0.47], [0.22, -0.36, 3.39]]}, {"site": "Mg", "mean": 2.88, "tensor": [[2.94, 0, -0.01], [0, 2.87, 0], [-0.12, 0, 2.82]]}, {"site": "W", "mean": 6.25, "tensor": [[5.99, 0, -1.04], [0, 6.35, 0], [-0.32, 0, 6.39]]}, {"site": "O1", "mean": -2.69, "tensor": [[-3.21, 0, 1.02], [0, -2.1, 0], [0.88, 0, -2.75]]}, {"site": "O2", "mean": -2.38, "tensor": [[-2.58, 0, -0.94], [0, -1.47, 0], [-1.14, 0, -3.1]]}, {"site": "O3", "mean": -2.72, "tensor": [[-2.13, 0, -0.22], [0, -3.1, 0], [-0.22, 0, -2.93]]}, {"site": "O4", "mean": -2.82, "tensor": [[-3.04, 0, 0.81], [0, -2.72, 0], [0.92, 0, -2.68]]}, {"site": "O5", "mean": -2.72, "tensor": [[-2.15, 0.34, 0.12], [0.5, -3.75, 0.33], [0.2, 0.26, -2.27]]}]}, "structure": {"cell": {"a": 11.493, "b": 7.916, "c": 5.738}, "sites": [["Pb", "8d", 0.1473, 0.0067, 0.2093], ["Mg", "4c", 0.3789, 0.25, 0.2462], ["W", "4c", 0.1135, 0.25, 0.7434], ["O", "4c", 0.0026, 0.25, 0.9845], ["O", "4c", 0.01, 0.25, 0.5055], ["O", "4c", 0.2358, 0.25, 0.0275], ["O", "4c", 0.2501, 0.25, 0.5406], ["O", "8d", 0.1341, 0.0102, 0.7732]], "relaxed_in": "r²SCAN", "starting_structure": "a measured one from the Crystallography Open Database"}, "ground_state": {"method": "r²SCAN", "program": "dft", "energy_above_hull_meV_per_atom": 0, "magnetic_order": "none"}, "notes_on_the_results": {"notes": ["Those differ slightly, which adds to the error of any difference between the runs, and can by itself fail a check.", "The field's k-mesh was a little too coarse. So HSE06's response is corrected by two thirds of the change that r²SCAN shows from that mesh to a converged one, since HSE06's electronic permittivity changed by about that share in our tests. Uncorrected, the mean electronic permittivity is 5.09."]}, "run_times": {"this_property": ["HSE06 single point (40 atoms, 12 k-points): 35 s on 16 vCPUs (Intel Xeon).", "HSE06 DFPT permittivity and Born charges with their ground state (40 atoms, 12 k-points): 26 min on 32 vCPUs (Intel Xeon).", "r²SCAN DFPT permittivity and Born charges with their ground state (40 atoms, 12 k-points): 4.1 min on 16 vCPUs (Intel Xeon).", "r²SCAN DFPT permittivity and Born charges with their ground state (40 atoms, 36 k-points, further k-points of its own for the field's response): 72 s on 16 vCPUs (Intel Xeon).", "Together these used 15 vCPU-hours."]}}